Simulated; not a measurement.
{"formula": "Pd6AgAu", "space_group": "P4/mmm", "property": "plasma frequency and Fermi velocity", "method": {"name": "r²SCAN", "program": "The DFT code and BoltzTraP2 26.3.1", "known_error": "In our tests on 28 metals, its plasma frequencies missed the measured ones by 13% in the median and were mostly too high, most of all in the magnets Fe and FeSn, at 1.7 and 2.6 times the measured."}, "notes": ["BoltzTraP2 interpolated the bands from 14415 irreducible k-points. The sums over the Fermi surface are at 300 K, without spin–orbit coupling. The plasma frequency is Drude's, unscreened. All electrons are taken to have one mean free path λ, which isn't calculated. Correlations that make electrons heavier are left out.", "These are the figures of the magnetic order that is given, and can change much with that order."], "caution": "The crystal's structure or ground state is in some doubt; see the notes after the results.", "structure": {"cell": {"a": 3.947, "c": 7.958}, "sites": [["Pd", "1a", 0, 0, 0], ["Pd", "1b", 0, 0, 0.5], ["Pd", "4i", 0, 0.5, 0.2492], ["Ag", "1c", 0.5, 0.5, 0], ["Au", "1d", 0.5, 0.5, 0.5]], "relaxed_in": "r²SCAN", "starting_structure": "a calculated one from the Alexandria database"}, "values": {"plasma_frequency_eV": 5.7, "rms_fermi_velocity_1e5_m_per_s": 4.36, "resistivity_times_mean_free_path_1e-16_ohm_m2": 8.38, "lowest_plasma_frequency_eV": 5.49, "highest_plasma_frequency_eV": 5.8, "resistivity_times_mean_free_path_along_best_axis_1e-16_ohm_m2": 8.27, "resistivity_times_mean_free_path_along_worst_axis_1e-16_ohm_m2": 8.62, "spin_polarisation_of_current_percent": 6}, "ground_state": {"method": "r²SCAN", "program": "dft", "energy_above_hull_meV_per_atom": 9, "magnetic_order": "ferromagnetic", "kind_of_order_is_decided_in_this_method": false}, "notes_on_the_results": {"notes": ["The plasma frequency is 5.80 eV in the ab plane and 5.49 along c, with a root mean square of 5.70.", "The resistivity times λ is 8.27 × 10⁻¹⁶ Ω m² in the ab plane and 8.62 along c, with a harmonic mean of 8.38.", "The mean plasma frequency is 4.14 eV for the majority spin and 3.92 eV for the minority spin, which add in squares. In these sums the two spins have 0.42 and 0.59 states per eV and atom, with root-mean-square velocities of 4.92 and 3.91 × 10⁵ m/s. With one relaxation time, the current's spin polarisation is 6%, in favour of the majority spin.", "The remaining notes are on the crystal's structure and ground state.", "The magnetic order is undecided, since the lowest states are too close to rank with confidence. DFT often gives a metal weak moments that the real one lacks, so this one's may not be real."]}, "run_times": {"this_property": ["r²SCAN single point with band energies, 63 runs (8 atoms, 810 k-points, spin-polarised): from 13 s (bands at 72 k-points) to 43 s (bands at 320 k-points) on 16 vCPUs (AMD EPYC), summing to 25 min.", "BoltzTraP2, band interpolation and Boltzmann transport, 5 runs (8 atoms, 22 bands): from 23 s (72 irreducible k-points) to 84 s (2,556 irreducible k-points) on 4 vCPUs (Intel Xeon), summing to 3.4 min.", "BoltzTraP2, band interpolation and Boltzmann transport, 2 runs (8 atoms, 22 bands): 4.5 min (6,912 irreducible k-points) and 20 min (14,415 irreducible k-points) on 32 vCPUs.", "Together these used 20 vCPU-hours."]}}